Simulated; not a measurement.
{"formula": "Li4EuN2", "space_group": "I4_1/amd", "property": "Mössbauer parameters", "of": {"nucleus": "151Eu"}, "method": {"name": "r²SCAN", "program": "dft", "known_error": "In our tests its isomer shifts missed 26 measured ones by 1.3 mm/s on average, of a range of 14."}, "notes": ["The parameters are for atoms at rest. Velocities are for the γ ray of 21.54 keV. The coupling is eQVzz, for the ground level's tabulated quadrupole moment Q of +903 mb (Stone, IAEA, INDC(NDS)-0833, 2021).", "The isomer shift is against EuF₃, from the density at the nucleus by a straight line that is fitted to the measured shifts of 26 sites. It spreads the shifts of Eu(II) about half as widely again as they are measured. For Eu(III) it has held only in oxides and a fluoride. Beside Cl and Br, r²SCAN left that ion partly divalent, and its shift 4 mm/s too low. We haven't compared this nucleus's calculated couplings with measured ones.", "Spin–orbit coupling is left out, which can move the gradients at and beside Eu. In our tests it moved some heavy elements' by next to nothing, and Bi's in Bi₂Se₃ by over half.", "The gradients are those of the magnetic state, whose order, uneven filling of the orbitals or slight distortion can give a site a gradient or an asymmetry that the structure's symmetry forbids.", "In a metal, Eu that is really trivalent or of intermediate valence can come out too nearly divalent, with a shift that is several mm/s too low.", "The remaining notes are on the crystal's structure and ground state.", "r²SCAN can make the volume of a compound of divalent Eu 5% too small. It also binds trivalent Eu too weakly, by about 0.6 eV for each Eu atom beyond its usual error, in our test against measurement.", "r²SCAN can choose the wrong magnetic order in a metal."], "caution": "The crystal's structure or ground state is in some doubt; see the notes after the results.", "structure": {"origin_choice": 2, "cell": {"a": 3.782, "c": 25.917}, "sites": [["Li", "8e", 0, 0.25, 0.3063], ["Li", "8e", 0, 0.25, 0.7707], ["Eu", "4a", 0, 0.75, 0.125], ["N", "8e", 0, 0.25, 0.0597]], "relaxed_in": "r²SCAN", "starting_structure": "a calculated one, made by putting other elements into a structure from the Materials Project or the Crystallography Open Database and relaxing it with the learned potential PET-OMat"}, "values": {"sites": {"Eu": {"isomer_shift_mm_per_s": -5.7, "quadrupole_coupling_mm_per_s": -13.82, "Vzz_1e21_V_per_m2": -11.0, "asymmetry": 0, "Vzz_axis": "along c (towards a neighbouring Li)"}}}, "ground_state": {"method": "r²SCAN", "program": "dft", "energy_above_hull_meV_per_atom": 3, "magnetic_order": "ferromagnetic", "kind_of_order_is_decided_in_this_method": false}, "notes_on_the_results": {"notes": ["No hyperfine field is given, since in our tests at Eu and Gd its contact part was 3 to 8 times the whole measured field.", "The remaining notes are on the crystal's structure and ground state.", "The magnetic order is undecided, since the lowest states are too close to rank with confidence.", "r²SCAN puts europium's filled 4f states too high, which often closes a gap, and then makes its magnetic order unreliable. In that functional the crystal's electrons nearly fill whole bands, so the real one may well be a semiconductor."]}, "run_times": {"this_property": ["r²SCAN single point with electric field gradients, 2 runs (14 atoms, spin-polarised): 15 s (484 k-points) and 22 s (1,152 k-points) on 16 vCPUs (AMD EPYC)."]}}